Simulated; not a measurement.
{"series": "Ru on Al's site in different crystals", "what_changes": "the host, in order of its band gap", "about": "These values are gathered from the members' own records, and the series may have further members that aren't given here. A pair of members is compared in the methods that have both. The methods disagree on it if two put it in opposite orders, each by more than any stated margin, and it's otherwise too close to tell if one is within that margin. Signs are counted likewise. A percentage is null where the mean size is within the margin. Agreement between methods doesn't show that they're right.", "quantities": [{"quantity": "the donor level, at which it stops being positive, in eV below the conduction-band bottom", "methods_and_checks": ["Each member is one guest atom in a supercell at one k-point, corrected for the cell's size, and usually by a larger cell in r²SCAN, which in narrow gaps has four. With VASP its structures were searched for in PBEsol and relaxed in r²SCAN, with rVV10 where that is named. The hybrids HSE06 and DD-RSH-CAM, in our DFT code, start mainly from those and from each other's, and r²SCAN's levels are set against HSE06's band edges, so the three aren't independent. Spin–orbit coupling is left out. Where an element has several sites, members may be on different ones. A value that isn't settled is left out, and the members' own records have further doubts. On 104 measured levels r²SCAN was 14% of the gap off on average, which passed our mark. It missed on 3d metals on a site and in Ge. On 105 measured levels HSE06 was 13% of the gap off on average, which passed our mark. It missed on 3d metals on a site, on interstitials and in Ge. On 98 measured levels DD-RSH-CAM was 16% of the gap off on average, which passed our mark. It missed on 3d metals on a site, on interstitials, in Ge, on single acceptors, on interstitial hydrogen and on 3d metals. The tests of the method as it's run here weren't blind: the calculation, and our rules for which values count, were refined after results on those cases had been seen, though nothing was fitted to them. In earlier blind tests against measurement, all three passed our mark on hydrogen and missed it on single donors, and r²SCAN passed it on 3d metals and missed it on single acceptors. A level in the gap is never negative, so the tally of signs says nothing here."], "members": [{"member": "In3AlAs4 (P-43m)", "r²SCAN+rVV10": 0.22, "HSE06": 0.3, "DD-RSH-CAM": 0.45}, {"member": "GaAlSb2 (P-4m2)", "r²SCAN+rVV10": 0.52, "HSE06": 0.67, "DD-RSH-CAM": 0.78}, {"member": "Al2SbAs (P-4m2)", "r²SCAN+rVV10": 0.78, "HSE06": 0.97, "DD-RSH-CAM": 1.09}, {"member": "Ga7AlAs8 (F-43m)", "r²SCAN": 0.76, "HSE06": 0.81, "DD-RSH-CAM": 1.04}, {"member": "Al4Sb3As (P-43m)", "r²SCAN+rVV10": 0.84, "HSE06": 1.02, "DD-RSH-CAM": 1.12}, {"member": "Ga3AlAs4 (P-43m)", "r²SCAN": 0.84, "HSE06": 0.93, "DD-RSH-CAM": 1.15}, {"member": "Al8SbAs7 (F-43m)", "r²SCAN": 0.76, "HSE06": 0.92, "DD-RSH-CAM": 1.04}, {"member": "AlSb (F-43m)", "r²SCAN+rVV10": 1.06, "HSE06": 1.24, "DD-RSH-CAM": 1.33}, {"member": "GaAlAs2 (P-4m2)", "r²SCAN": 0.93, "HSE06": 1.03, "DD-RSH-CAM": 1.2}, {"member": "AlAs (F-43m)", "r²SCAN": 1.07, "HSE06": 1.21, "DD-RSH-CAM": 1.36}, {"member": "InAl3As4 (P-43m)", "r²SCAN": 1.32, "HSE06": 1.46, "DD-RSH-CAM": 1.6}, {"member": "Ga3AlP4 (P-43m)", "r²SCAN": 1.16, "HSE06": 1.25, "DD-RSH-CAM": 1.29}, {"member": "InAlP2 (P-4m2)", "r²SCAN": 1.38, "HSE06": 1.5, "DD-RSH-CAM": 1.59}, {"member": "AlP (F-43m)", "r²SCAN": 1.02, "HSE06": 1.15, "DD-RSH-CAM": 1.3}, {"member": "GaAl3P4 (P-43m)", "r²SCAN": 1.14, "HSE06": 1.26, "DD-RSH-CAM": 1.36}, {"member": "InAl3P4 (P-43m)", "r²SCAN": 1.34, "HSE06": 1.48, "DD-RSH-CAM": 1.59}, {"member": "YAl3N4 (Cm)", "r²SCAN": 1.69, "HSE06": 1.81, "DD-RSH-CAM": 1.99}, {"member": "InAl7N8 (Cm)", "r²SCAN": 1.92, "HSE06": 2.09, "DD-RSH-CAM": 2.39}, {"member": "Al7BN8 (Cm)", "r²SCAN": 2.58, "HSE06": 2.75, "DD-RSH-CAM": 3.17}, {"member": "LaAlO3 (R-3c)", "note": "It has no larger supercell.", "r²SCAN": 2.57, "HSE06": 2.89, "DD-RSH-CAM": 3.22}, {"member": "GaAl7N8 (Cm)", "r²SCAN": 2.35, "HSE06": 2.51, "DD-RSH-CAM": 2.84}, {"member": "ScAl7N8 (Cm)", "r²SCAN": 2.6, "HSE06": 2.71, "DD-RSH-CAM": 2.99}, {"member": "AlN (P6_3mc)", "r²SCAN": 2.66, "HSE06": 2.83, "DD-RSH-CAM": 3.17}, {"member": "Y3Al5O12 (Ia-3d)", "r²SCAN": 3.06, "HSE06": 3.33, "DD-RSH-CAM": 4.11}, {"member": "MgAl2O4 (Fd-3m)", "r²SCAN": 4.17, "HSE06": 4.4, "DD-RSH-CAM": 5.23}, {"member": "Al2O3 (R-3c)", "r²SCAN": 5.12, "HSE06": 5.44, "DD-RSH-CAM": 6.26}, {"member": "AlF3 (R-3c)", "r²SCAN": 6.55, "HSE06": 6.8, "DD-RSH-CAM": 9.15}], "agreement": {"margin": 0.05, "all methods": {"on_each_member's_sign": {"agree": 27, "disagree": 0}, "on_each_pair's_order": {"agree": 325, "disagree": 2, "too_close_to_tell": 24}}, "DD-RSH-CAM against HSE06": {"on_each_member's_sign": {"agree": 27, "disagree": 0}, "on_each_pair's_order": {"agree": 327, "disagree": 0, "too_close_to_tell": 24}, "mean_difference": 0.335, "mean_absolute_difference_as_percent_of_the_mean_size": 16.5, "mean_absolute_difference_in_changes_between_members_as_percent_of_their_mean_size": 23.1}, "r²SCAN against HSE06": {"on_each_member's_sign": {"agree": 22, "disagree": 0}, "on_each_pair's_order": {"agree": 218, "disagree": 1, "too_close_to_tell": 12}, "mean_difference": -0.162, "mean_absolute_difference_as_percent_of_the_mean_size": 7.1, "mean_absolute_difference_in_changes_between_members_as_percent_of_their_mean_size": 4.9}, "r²SCAN+rVV10 against HSE06": {"on_each_member's_sign": {"agree": 5, "disagree": 0}, "on_each_pair's_order": {"agree": 9, "disagree": 0, "too_close_to_tell": 1}, "mean_difference": -0.156, "mean_absolute_difference_as_percent_of_the_mean_size": 18.6, "mean_absolute_difference_in_changes_between_members_as_percent_of_their_mean_size": 11.2}}}, {"quantity": "the acceptor level, at which it turns negative, in eV above the valence-band top", "methods_and_checks": ["Each member is one guest atom in a supercell at one k-point, corrected for the cell's size, and usually by a larger cell in r²SCAN, which in narrow gaps has four. With VASP its structures were searched for in PBEsol and relaxed in r²SCAN, with rVV10 where that is named. The hybrids HSE06 and DD-RSH-CAM, in our DFT code, start mainly from those and from each other's, and r²SCAN's levels are set against HSE06's band edges, so the three aren't independent. Spin–orbit coupling is left out. Where an element has several sites, members may be on different ones. A value that isn't settled is left out, and the members' own records have further doubts. On 104 measured levels r²SCAN was 14% of the gap off on average, which passed our mark. It missed on 3d metals on a site and in Ge. On 105 measured levels HSE06 was 13% of the gap off on average, which passed our mark. It missed on 3d metals on a site, on interstitials and in Ge. On 98 measured levels DD-RSH-CAM was 16% of the gap off on average, which passed our mark. It missed on 3d metals on a site, on interstitials, in Ge, on single acceptors, on interstitial hydrogen and on 3d metals. The tests of the method as it's run here weren't blind: the calculation, and our rules for which values count, were refined after results on those cases had been seen, though nothing was fitted to them. In earlier blind tests against measurement, all three passed our mark on hydrogen and missed it on single donors, and r²SCAN passed it on 3d metals and missed it on single acceptors. A level in the gap is never negative, so the tally of signs says nothing here."], "members": [{"member": "In3AlAs4 (P-43m)", "note": "None was found in r²SCAN+rVV10 and HSE06.", "DD-RSH-CAM": 1.04}, {"member": "GaAlSb2 (P-4m2)", "r²SCAN+rVV10": 0.88, "HSE06": 0.75, "DD-RSH-CAM": 0.68}, {"member": "Al2SbAs (P-4m2)", "r²SCAN+rVV10": 1.16, "HSE06": 1.05, "DD-RSH-CAM": 1.06}, {"member": "Ga7AlAs8 (F-43m)", "r²SCAN": 1.3, "HSE06": 1.32, "DD-RSH-CAM": 1.34}, {"member": "Al4Sb3As (P-43m)", "r²SCAN+rVV10": 1.21, "HSE06": 1.1, "DD-RSH-CAM": 1.03}, {"member": "Ga3AlAs4 (P-43m)", "r²SCAN": 1.24, "HSE06": 1.18, "DD-RSH-CAM": 1.15}, {"member": "Al8SbAs7 (F-43m)", "r²SCAN": 1.43, "HSE06": 1.28, "DD-RSH-CAM": 1.24}, {"member": "AlSb (F-43m)", "r²SCAN+rVV10": 1.11, "HSE06": 0.92, "DD-RSH-CAM": 0.83}, {"member": "GaAlAs2 (P-4m2)", "r²SCAN": 1.36, "HSE06": 1.28, "DD-RSH-CAM": 1.26}, {"member": "AlAs (F-43m)", "r²SCAN": 1.63, "HSE06": 1.5, "DD-RSH-CAM": 1.48}, {"member": "InAl3As4 (P-43m)", "r²SCAN": 1.51, "HSE06": 1.4, "DD-RSH-CAM": 1.35}, {"member": "Ga3AlP4 (P-43m)", "r²SCAN": 1.48, "HSE06": 1.41, "DD-RSH-CAM": 1.45}, {"member": "InAlP2 (P-4m2)", "r²SCAN": 1.45, "HSE06": 1.34, "DD-RSH-CAM": 1.32}, {"member": "AlP (F-43m)", "r²SCAN": 1.93, "HSE06": 1.81, "DD-RSH-CAM": 1.86}, {"member": "GaAl3P4 (P-43m)", "r²SCAN": 1.83, "HSE06": 1.73, "DD-RSH-CAM": 1.77}, {"member": "InAl3P4 (P-43m)", "r²SCAN": 1.82, "HSE06": 1.71, "DD-RSH-CAM": 1.71}, {"member": "YAl3N4 (Cm)", "r²SCAN": 2.69, "HSE06": 2.54, "DD-RSH-CAM": 2.85}, {"member": "InAl7N8 (Cm)", "r²SCAN": 3.38, "HSE06": 3.2, "DD-RSH-CAM": 3.35}, {"member": "Al7BN8 (Cm)", "r²SCAN": 3.26, "HSE06": 3.12, "DD-RSH-CAM": 3.62}, {"member": "LaAlO3 (R-3c)", "note": "It has no larger supercell.", "r²SCAN": 3.42, "HSE06": 3.4, "DD-RSH-CAM": 4.09}, {"member": "GaAl7N8 (Cm)", "r²SCAN": 3.59, "HSE06": 3.39, "DD-RSH-CAM": 3.61}, {"member": "ScAl7N8 (Cm)", "r²SCAN": 3.56, "HSE06": 3.38, "DD-RSH-CAM": 3.51}, {"member": "AlN (P6_3mc)", "r²SCAN": 3.66, "HSE06": 3.44, "DD-RSH-CAM": 3.7}, {"member": "Y3Al5O12 (Ia-3d)", "r²SCAN": 4.43, "HSE06": 4.38, "DD-RSH-CAM": 5.51}, {"member": "MgAl2O4 (Fd-3m)", "r²SCAN": 4.53, "HSE06": 4.42, "DD-RSH-CAM": 5.78}, {"member": "Al2O3 (R-3c)", "r²SCAN": 4.54, "HSE06": 4.36, "DD-RSH-CAM": 5.56}, {"member": "AlF3 (R-3c)", "r²SCAN": 6.86, "HSE06": 6.75, "DD-RSH-CAM": 9.91}], "agreement": {"margin": 0.05, "all methods": {"on_each_member's_sign": {"agree": 26, "disagree": 0}, "on_each_pair's_order": {"agree": 299, "disagree": 7, "too_close_to_tell": 19}}, "HSE06 against DD-RSH-CAM": {"on_each_member's_sign": {"agree": 26, "disagree": 0}, "on_each_pair's_order": {"agree": 305, "disagree": 2, "too_close_to_tell": 18}, "mean_difference": -0.341, "mean_absolute_difference_as_percent_of_the_mean_size": 13.6, "mean_absolute_difference_in_changes_between_members_as_percent_of_their_mean_size": 27.5}, "r²SCAN against DD-RSH-CAM": {"on_each_member's_sign": {"agree": 22, "disagree": 0}, "on_each_pair's_order": {"agree": 209, "disagree": 7, "too_close_to_tell": 15}, "mean_difference": -0.296, "mean_absolute_difference_as_percent_of_the_mean_size": 13.1, "mean_absolute_difference_in_changes_between_members_as_percent_of_their_mean_size": 29.4}, "r²SCAN+rVV10 against DD-RSH-CAM": {"on_each_member's_sign": {"agree": 4, "disagree": 0}, "on_each_pair's_order": {"agree": 4, "disagree": 0, "too_close_to_tell": 2}, "mean_difference": 0.19, "mean_absolute_difference_as_percent_of_the_mean_size": 21.1, "mean_absolute_difference_in_changes_between_members_as_percent_of_their_mean_size": 41.8}}}, {"quantity": "formation energy from the elements at 0 K, with the Fermi level in mid-gap, in eV", "methods_and_checks": ["The guest comes from its element at 0 K, and any atom that it replaces returns to its own, so no compound limits their chemical potentials. The Fermi level is in the middle of HSE06's gap, and each method has its own lowest charge there. The elements have r²SCAN's structures and magnetic orders in each method, but for weak moments and moves worth under 0.05 eV, and any change that r²SCAN found in a larger supercell is added in each. Unless it's noted otherwise, the r²SCAN and rev-vdW-DF2 values are VASP's, shifted by our DFT code's difference from it on single points in r²SCAN. The HSE06 value comes from the same code and supercells as its levels, with no dispersion forces. The rev-vdW-DF2 value comes from single points in VASP on r²SCAN's structures and spins, at each charge within 0.5 eV of the lowest in r²SCAN. HSE06's and rev-vdW-DF2's formation energies haven't been checked against measurements."], "members": [{"member": "In3AlAs4 (P-43m)", "note": "HSE06's value rests on elemental Ru, and a hybrid is poorly suited to a metal with partly filled d bands.", "r²SCAN+rVV10": 2.52, "HSE06": 2.29, "rev-vdW-DF2": 2.38}, {"member": "GaAlSb2 (P-4m2)", "note": "The charge in mid-gap is +1 in r²SCAN+rVV10, 0 in HSE06, +1 in rev-vdW-DF2. HSE06's value rests on elemental Ru, and a hybrid is poorly suited to a metal with partly filled d bands.", "r²SCAN+rVV10": 2.33, "HSE06": 2.16, "rev-vdW-DF2": 2.24}, {"member": "Al2SbAs (P-4m2)", "note": "HSE06's value rests on elemental Ru, and a hybrid is poorly suited to a metal with partly filled d bands.", "r²SCAN+rVV10": 2.49, "HSE06": 2.16, "rev-vdW-DF2": 2.5}, {"member": "Ga7AlAs8 (F-43m)", "note": "The charge in mid-gap is 0 in r²SCAN, 0 in HSE06, +1 in rev-vdW-DF2. HSE06's value rests on elemental Ru, and a hybrid is poorly suited to a metal with partly filled d bands.", "r²SCAN": 2.61, "HSE06": 2.45, "rev-vdW-DF2": 2.59}, {"member": "Al4Sb3As (P-43m)", "note": "HSE06's value rests on elemental Ru, and a hybrid is poorly suited to a metal with partly filled d bands.", "r²SCAN+rVV10": 2.46, "HSE06": 2.13, "rev-vdW-DF2": 2.5}, {"member": "Ga3AlAs4 (P-43m)", "note": "The charge in mid-gap is 0 in r²SCAN, 0 in HSE06, +1 in rev-vdW-DF2. HSE06's value rests on elemental Ru, and a hybrid is poorly suited to a metal with partly filled d bands.", "r²SCAN": 2.61, "HSE06": 2.39, "rev-vdW-DF2": 2.62}, {"member": "Al8SbAs7 (F-43m)", "note": "The charge in mid-gap is +1 in r²SCAN, 0 in HSE06, +1 in rev-vdW-DF2. HSE06's value rests on elemental Ru, and a hybrid is poorly suited to a metal with partly filled d bands.", "r²SCAN": 2.61, "HSE06": 2.42, "rev-vdW-DF2": 2.63}, {"member": "AlSb (F-43m)", "note": "HSE06's value rests on elemental Ru, and a hybrid is poorly suited to a metal with partly filled d bands.", "r²SCAN+rVV10": 2.64, "HSE06": 2.38, "rev-vdW-DF2": 2.66}, {"member": "GaAlAs2 (P-4m2)", "note": "The charge in mid-gap is 0 in r²SCAN, 0 in HSE06, +1 in rev-vdW-DF2. HSE06's value rests on elemental Ru, and a hybrid is poorly suited to a metal with partly filled d bands.", "r²SCAN": 2.75, "HSE06": 2.54, "rev-vdW-DF2": 2.73}, {"member": "AlAs (F-43m)", "note": "The charge in mid-gap is 0 in r²SCAN, 0 in HSE06, +1 in rev-vdW-DF2. HSE06's value rests on elemental Ru, and a hybrid is poorly suited to a metal with partly filled d bands.", "r²SCAN": 2.96, "HSE06": 2.68, "rev-vdW-DF2": 3.0}, {"member": "InAl3As4 (P-43m)", "note": "HSE06's value rests on elemental Ru, and a hybrid is poorly suited to a metal with partly filled d bands.", "r²SCAN": 2.86, "HSE06": 2.57, "rev-vdW-DF2": 2.94}, {"member": "Ga3AlP4 (P-43m)", "note": "HSE06's value rests on elemental Ru, and a hybrid is poorly suited to a metal with partly filled d bands.", "r²SCAN": 2.46, "HSE06": 2.29, "rev-vdW-DF2": 2.57}, {"member": "InAlP2 (P-4m2)", "note": "HSE06's value rests on elemental Ru, and a hybrid is poorly suited to a metal with partly filled d bands.", "r²SCAN": 2.48, "HSE06": 2.3, "rev-vdW-DF2": 2.57}, {"member": "AlP (F-43m)", "note": "The charge in mid-gap is +1 in r²SCAN, 0 in HSE06, +1 in rev-vdW-DF2. HSE06's value rests on elemental Ru, and a hybrid is poorly suited to a metal with partly filled d bands.", "r²SCAN": 2.58, "HSE06": 2.48, "rev-vdW-DF2": 2.68}, {"member": "GaAl3P4 (P-43m)", "note": "The charge in mid-gap is +1 in r²SCAN, 0 in HSE06, +1 in rev-vdW-DF2. HSE06's value rests on elemental Ru, and a hybrid is poorly suited to a metal with partly filled d bands.", "r²SCAN": 2.6, "HSE06": 2.4, "rev-vdW-DF2": 2.71}, {"member": "InAl3P4 (P-43m)", "note": "HSE06's value rests on elemental Ru, and a hybrid is poorly suited to a metal with partly filled d bands.", "r²SCAN": 2.61, "HSE06": 2.38, "rev-vdW-DF2": 2.72}, {"member": "YAl3N4 (Cm)", "note": "HSE06's value rests on elemental Ru, and a hybrid is poorly suited to a metal with partly filled d bands.", "r²SCAN": 5.11, "HSE06": 4.88, "rev-vdW-DF2": 5.18}, {"member": "InAl7N8 (Cm)", "note": "HSE06's value rests on elemental Ru, and a hybrid is poorly suited to a metal with partly filled d bands.", "r²SCAN": 6.16, "HSE06": 5.86, "rev-vdW-DF2": 6.21}, {"member": "Al7BN8 (Cm)", "note": "HSE06's value rests on elemental Ru, and a hybrid is poorly suited to a metal with partly filled d bands.", "r²SCAN": 6.13, "HSE06": 5.65, "rev-vdW-DF2": 6.15}, {"member": "LaAlO3 (R-3c)", "note": "The charge in mid-gap is +1 in r²SCAN, 0 in HSE06, 0 in rev-vdW-DF2. HSE06's value rests on elemental Ru, and a hybrid is poorly suited to a metal with partly filled d bands. The shift of VASP's values is 0.21 eV downwards. It has no larger supercell.", "r²SCAN": 6.66, "HSE06": 6.16, "rev-vdW-DF2": 6.84}, {"member": "GaAl7N8 (Cm)", "note": "HSE06's value rests on elemental Ru, and a hybrid is poorly suited to a metal with partly filled d bands.", "r²SCAN": 6.58, "HSE06": 6.26, "rev-vdW-DF2": 6.62}, {"member": "ScAl7N8 (Cm)", "note": "The charge in mid-gap is +1 in r²SCAN, 0 in HSE06, +1 in rev-vdW-DF2. HSE06's value rests on elemental Ru, and a hybrid is poorly suited to a metal with partly filled d bands.", "r²SCAN": 6.08, "HSE06": 5.72, "rev-vdW-DF2": 6.1}, {"member": "AlN (P6_3mc)", "note": "The charge in mid-gap is +1 in r²SCAN, 0 in HSE06, +1 in rev-vdW-DF2. HSE06's value rests on elemental Ru, and a hybrid is poorly suited to a metal with partly filled d bands.", "r²SCAN": 6.69, "HSE06": 6.34, "rev-vdW-DF2": 6.73}, {"member": "Y3Al5O12 (Ia-3d)", "note": "The charge in mid-gap is +1 in r²SCAN, 0 in HSE06, +1 in rev-vdW-DF2. HSE06's value rests on elemental Ru, and a hybrid is poorly suited to a metal with partly filled d bands. The shift of VASP's values is 0.21 eV downwards.", "r²SCAN": 6.56, "HSE06": 5.98, "rev-vdW-DF2": 6.78}, {"member": "MgAl2O4 (Fd-3m)", "note": "HSE06's value rests on elemental Ru, and a hybrid is poorly suited to a metal with partly filled d bands.", "r²SCAN": 6.51, "HSE06": 5.86, "rev-vdW-DF2": 6.72}, {"member": "Al2O3 (R-3c)", "note": "HSE06's value rests on elemental Ru, and a hybrid is poorly suited to a metal with partly filled d bands.", "r²SCAN": 7.08, "HSE06": 6.39, "rev-vdW-DF2": 7.29}, {"member": "AlF3 (R-3c)", "note": "HSE06's value rests on elemental Ru, and a hybrid is poorly suited to a metal with partly filled d bands. The shift of VASP's values is 0.27 eV downwards.", "r²SCAN": 8.68, "HSE06": 8.01, "rev-vdW-DF2": 8.83}], "agreement": {"margin": 0.1, "all methods": {"on_each_member's_sign": {"agree": 27, "disagree": 0}, "on_each_pair's_order": {"agree": 278, "disagree": 4, "too_close_to_tell": 69}}, "rev-vdW-DF2 against HSE06": {"on_each_member's_sign": {"agree": 27, "disagree": 0}, "on_each_pair's_order": {"agree": 280, "disagree": 4, "too_close_to_tell": 67}, "mean_difference": 0.384, "mean_absolute_difference_as_percent_of_the_mean_size": 9.9, "mean_absolute_difference_in_changes_between_members_as_percent_of_their_mean_size": 11.9}, "r²SCAN against HSE06": {"on_each_member's_sign": {"agree": 22, "disagree": 0}, "on_each_pair's_order": {"agree": 192, "disagree": 0, "too_close_to_tell": 39}, "mean_difference": 0.335, "mean_absolute_difference_as_percent_of_the_mean_size": 7.8, "mean_absolute_difference_in_changes_between_members_as_percent_of_their_mean_size": 9.4}, "r²SCAN+rVV10 against HSE06": {"on_each_member's_sign": {"agree": 5, "disagree": 0}, "on_each_pair's_order": {"agree": 4, "disagree": 0, "too_close_to_tell": 6}, "mean_difference": 0.264, "mean_absolute_difference_as_percent_of_the_mean_size": 11.9, "mean_absolute_difference_in_changes_between_members_as_percent_of_their_mean_size": 66.7}}}]}